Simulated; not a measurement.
{"formula": "Ag3P11", "space_group": "Cm", "property": "vacancy", "of": {"defect": "P vacancy", "site": ["P", "2a", 0.8104, 0, 0.0399], "charge": 0}, "method": {"name": "r²SCAN supercell, relaxed in a fixed cell", "program": "dft", "known_error": "In 25 pure metals the vacancy's energy was 0.3 eV from the measured one on average and up to 1.1 eV off, and five vacancies other than O's in compounds with a gap were 0.2 to 1.1 eV too low; no alloy or metallic compound was checked, and of magnetic compounds only two oxides, whose O vacancies were 0.3 and 0.9 eV too high."}, "notes": ["It is in a supercell of 84 atoms that repeats every 13.0 Å.", "In the compound the chemical potential of P is at most its element's, and wherever it is lower, the vacancy costs less by as much.", "Only the neutral defect was calculated, though in a crystal with a gap a charged one may cost less.", "An element's sites are numbered in the order in which the structure lists them."], "values": {"formation_energy_with_its_atom_put_in_its_element_eV": 1.24, "the_same_with_no_atom_moved_eV": 1.9, "element_as": "black P (space group Cmce; measured enthalpies usually start from red P or else from white P, which lies higher)", "change_of_net_moment_muB": 1.0}, "structure": {"cell": {"a": 13.049, "b": 7.587, "c": 6.637, "beta": 118.92}, "sites": [["Ag", "2a", 0, 0, 0], ["Ag", "2a", 0.2921, 0, 0.0269], ["Ag", "2a", 0.589, 0, 0.7982], ["P", "2a", 0.0832, 0, 0.7245], ["P", "2a", 0.4917, 0, 0.0485], ["P", "2a", 0.8104, 0, 0.0399], ["P", "4b", 0.0209, 0.2443, 0.5272], ["P", "4b", 0.0802, 0.2713, 0.2622], ["P", "4b", 0.2627, 0.3507, 0.498], ["P", "4b", 0.3333, 0.2775, 0.2676]], "relaxed_in": "r²SCAN", "starting_structure": "a measured one from the Crystallography Open Database"}, "ground_state": {"method": "r²SCAN", "program": "dft", "energy_above_hull_meV_per_atom": 0, "magnetic_order": "none"}, "notes_on_the_results": {"notes": ["Of the sites that DFT relaxed, the cheapest is P3.", "Relaxing moves the nearest atoms: 2 P by 0.23 Å inwards; 2 Ag by 0.61 Å outwards on average. The distances that shorten by 0.4 Å or more, to under 3.6 Å, are 1 Ag–Ag from 3.73 to 3.06 Å and 1 P–P from 3.38 to 2.86 Å.", "The crystal's gap in r²SCAN is 0.97 eV, and the vacancy leaves 1.0 empty states in it, about 0.6 eV above the valence band.", "A learned potential (PET-OMat) gave DFT its first guesses, and found no other low minimum by pushing the atoms around this vacancy. From the undistorted crystal, DFT reached the same energy. Also relaxed: P2, 0.31 eV higher (its largest move is Ag's 0.59 Å and its shortest new contact is P–P at 3.07 Å); P4, 0.51 eV higher (its largest move is P's 0.92 Å and its shortest new contact is P–P at 2.30 Å); P7, 0.51 eV higher (its largest move is P's 1.48 Å and its shortest new contact is P–P at 2.21 Å); P1, 0.56 eV higher; P5 from its first guess, 0.57 eV higher; P6 from its first guess, 1.02 eV higher; P5 from a pushed guess, 1.03 eV higher; P6 from a pushed guess, 1.19 eV higher.", "The remaining notes are on the crystal's structure and ground state.", "At its size, the gap in r²SCAN is typically 20 to 40% too narrow, by our tests, and can be under half the real one."]}, "run_times": {"this_property": ["The learned potential PET-OMat, relaxations of a supercell with a vacancy (83 atoms, 7 defect positions): 2.7 min on 16 vCPUs (AMD EPYC).", "r²SCAN relaxation in a fixed cell, 33 runs (9 k-points): from 43 s (83 atoms, 5 steps) to 3.0 min (83 atoms, spin-polarised, 8 steps) on 16 vCPUs (AMD EPYC), summing to 52 min.", "r²SCAN single point, 41 runs: from 8 s (14 atoms, 162 k-points) to 2.1 min (83 atoms, 3×3×3 k-mesh, spin-polarised) on 16 vCPUs (AMD EPYC), summing to 45 min.", "r²SCAN single point (14 atoms, 54 k-points): 11 s on 4 vCPUs (AMD EPYC).", "Together these used 27 vCPU-hours.", "Its runs, timed or not, include those on the perfect crystal, but not any shared ones behind its element's energy."]}}